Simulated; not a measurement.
{"formula": "ZnTe", "space_group": "F-43m", "property": "self-trapping of a carrier as a small polaron", "of": {"carrier": "electron"}, "method": {"name": "r²SCAN+rVV10 supercell at one k-point, searched from several distortions in PBEsol, with the carrier's self-interaction avoided by taking its energy from an orbital of the distorted, neutral cell and its forces from a run with a twentieth of it", "program": "VASP 6.6.1, with our DFT code for the permittivities", "known_error": "In 34 cases in oxides and halides, of which only three were free holes, it agreed with measurement on whether a carrier traps itself."}, "notes": ["A starting distortion around a single atom was calculated for Zn, and for no other element.", "The values leave out spin–orbit coupling.", "The remaining notes are on the crystal's structure and ground state.", "The gap in r²SCAN+rVV10 is typically 20 to 30% too narrow, by our tests.", "With spin–orbit coupling a gap in r²SCAN+rVV10 is usually too narrow, so it needn't be nearer the real one than the gap without."], "structure": {"cell": {"a": 6.082}, "sites": [["Zn", "4a", 0, 0, 0], ["Te", "4c", 0.25, 0.25, 0.25]], "relaxed_in": "r²SCAN+rVV10", "starting_structure": "a measured one from the Crystallography Open Database"}, "values": {"trapping_energy_eV": 0.0}, "ground_state": {"method": "r²SCAN+rVV10", "program": "our DFT code", "energy_above_hull_meV_per_atom": 0, "magnetic_order": "none"}, "notes_on_the_results": {"notes": ["The supercell has 54 atoms, and its images lie 12.9 Å apart. In that cell, at one mean-value k-point, away from Γ, VASP relaxed two starting distortions with PBEsol, in which none bound the electron, and then the likeliest of them with r²SCAN+rVV10. In r²SCAN+rVV10, at that k-point, the undistorted cell's lowest empty orbital is 57% on Zn and 43% on Te, counting only what lies within spheres about the atoms, which would miss much of it if it is s-like.", "No self-trapped electron was found. From the likeliest starting structure it spread too far to count as localised in both functionals, even when the forces that it exerts on the atoms were artificially increased. So the trapping energy is given as 0. A large polaron, wider than the cell, isn't ruled out."]}, "run_times": {"this_property": ["Our DFT code, r²SCAN single point, 2 runs (2 atoms): 4 s (6×6×6 k-mesh) and 5 s (9×9×9 k-mesh) on 4 vCPUs (AMD EPYC).", "Our DFT code, r²SCAN single point with band energies, 2 runs (2 atoms, 6×6×6 k-mesh): 3 s (bands at 9 k-points) and 4 s (bands at 45 k-points) on 4 vCPUs (AMD EPYC).", "Our DFT code, r²SCAN DFPT Γ-point phonons, permittivity and Born charges with their ground state (2 atoms, 7×7×7 k-mesh, 7×7×7 k-mesh for the density and further k-points of its own for the field's response): 13 s on 4 vCPUs (AMD EPYC).", "pydefect, finite-size charge corrections: 3 s on 4 vCPUs (AMD EPYC)."]}}